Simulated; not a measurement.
{"formula": "AuRhS2", "space_group": "C2/c", "property": "phonon spectrum", "method": {"name": "harmonic phonons by finite displacements in r²SCAN", "program": "The DFT code for the forces and phonopy 4.13 for the interpolation, with our own scripts for the force constants and sums", "known_error": "In our tests of r²SCAN on insulators without moments, the highest optical frequency at Γ, without any longitudinal shift, was typically 1.3% from the measured one (91 crystals) and the entropy at 298 K 1.2% (62), with nine in ten within about 6 and 4%, but one soft polar mode was 30% too low."}, "notes": ["The force constants are from frozen waves at 6 distinct wavevectors, on a superlattice that is at least 7 Å across.", "The LO–TO splitting is from Born charges and ε∞ found by perturbation theory with r²SCAN.", "On a superlattice under 10 Å across the displacements may be off by 5% or more, since it has few of the long waves on which they rest.", "The sums over the modes are given whether or not the crystal survives to each temperature, and leave out anharmonicity and thermal expansion.", "An instability between the calculated wavevectors could be missed, as could a weak one to a uniform strain.", "The Debye temperature is that of a Debye spectrum with the same mean frequency, and can lie far from the usual one, which rests on the sound waves.", "The dispersion's lines are in the reciprocal axes of the conventional cell, and run from Γ up to the wave that doubles the primitive cell. A point with * is interpolated, which is least sure for the lowest branches, and can make a real mode imaginary. At ζ = 0 the longitudinal modes have their shift for that direction. On a superlattice under 10 Å across, a low mode with * can be off by half or more, as one was in our test of HfVGe.", "Wavevectors q are in the reciprocal axes of the conventional cell.", "The values leave out spin–orbit coupling."], "caution": "The crystal's structure or ground state is in some doubt; see the notes after the results.", "values": {"has_imaginary_modes": false, "highest_frequency_cm-1": 409, "optical_frequencies_at_gamma_cm-1": [53, 62, 71, 75, 105, 158, 169, 185, 241, 284, 292, 301, 331, 336, 339, 360, 368, 372, 377, 381, 409], "frequencies_at_zone_boundary_cm-1": {"q = (1, 0, 0)": [37, 49, 53, 53, 57, 67, 99, 110, 136, 158, 175, 245, 292, 300, 307, 312, 333, 348, 353, 359, 370, 375, 380, 401], "q = (1/2, 1/2, 0)": [38, 50, 52, 65, 90, 102, 162, 171, 172, 177, 214, 214, 292, 300, 318, 327, 331, 334, 337, 346, 369, 371, 385, 385], "q = (1/2, 1/2, 1/2)": [44, 50, 52, 56, 97, 99, 156, 156, 177, 181, 235, 236, 289, 296, 317, 324, 327, 332, 341, 351, 376, 376, 379, 383], "q = (0, 0, 1/2)": [44, 44, 50, 50, 74, 74, 109, 109, 160, 160, 168, 168, 294, 294, 314, 314, 337, 337, 354, 354, 377, 377, 402, 402], "q = (1, 0, 1/2)": [51, 51, 54, 54, 86, 86, 108, 108, 150, 150, 172, 172, 301, 301, 314, 314, 334, 334, 354, 354, 375, 375, 399, 399]}, "dispersion_cm-1": {"(ζ, 0, 0)": {"ζ = 0": [0, 0, 0, 53, 62, 71, 75, 105, 159, 170, 185, 241, 284, 291, 301, 331, 336, 339, 360, 368, 372, 377, 381, 409], "ζ = 1/4*": [11, 14, 33, 54, 62, 70, 73, 104, 159, 167, 184, 242, 285, 292, 302, 327, 336, 341, 359, 367, 371, 377, 381, 407], "ζ = 1/2*": [21, 27, 54, 63, 66, 67, 67, 102, 156, 162, 180, 243, 288, 295, 304, 321, 335, 345, 357, 363, 370, 377, 380, 405], "ζ = 3/4*": [31, 39, 57, 58, 60, 67, 95, 100, 146, 159, 176, 244, 291, 298, 306, 315, 333, 347, 355, 360, 370, 376, 380, 402], "ζ = 1": [37, 49, 53, 53, 57, 67, 99, 110, 136, 158, 175, 245, 292, 300, 307, 312, 333, 348, 353, 359, 370, 375, 380, 401]}, "(0, ζ, 0)": {"ζ = 0": [0, 0, 0, 53, 62, 72, 75, 105, 158, 169, 186, 241, 284, 291, 301, 331, 336, 339, 361, 368, 372, 378, 381, 409], "ζ = 1/4*": [40, 45, 52, 58, 64, 99, 101, 148, 169, 181, 192, 225, 289, 300, 309, 325, 328, 345, 353, 354, 375, 376, 377, 398], "ζ = 1/2*": [42, 48, 52, 65, 92, 98, 167, 168, 171, 176, 214, 214, 293, 298, 321, 325, 330, 335, 339, 344, 369, 370, 383, 388], "ζ = 3/4*": [43, 52, 54, 66, 86, 102, 103, 146, 148, 177, 190, 226, 297, 300, 307, 319, 333, 346, 347, 354, 368, 375, 375, 395], "ζ = 1": [37, 49, 53, 53, 57, 67, 99, 110, 136, 158, 175, 245, 292, 300, 307, 312, 333, 348, 353, 359, 370, 375, 380, 401]}, "(0, 0, ζ)": {"ζ = 0": [0, 0, 0, 53, 62, 71, 75, 105, 158, 169, 185, 241, 284, 291, 301, 331, 336, 339, 360, 370, 372, 377, 381, 409], "ζ = 1/8*": [14, 16, 29, 53, 61, 72, 80, 104, 154, 168, 182, 236, 285, 292, 302, 327, 336, 340, 360, 369, 370, 381, 382, 408], "ζ = 1/4*": [28, 29, 48, 52, 58, 77, 99, 100, 143, 166, 176, 220, 288, 294, 305, 321, 335, 341, 356, 365, 372, 380, 389, 408], "ζ = 3/8*": [39, 41, 49, 55, 61, 83, 97, 125, 131, 165, 168, 195, 291, 295, 310, 317, 335, 340, 352, 359, 374, 378, 396, 406], "ζ = 1/2": [44, 44, 50, 50, 74, 74, 109, 109, 160, 160, 168, 168, 294, 294, 314, 314, 337, 337, 354, 354, 377, 377, 402, 402]}}, "density_of_states": {"bin_width_cm-1": 25, "percent_of_modes": [0, 7, 11, 6, 4, 3, 8, 5, 3, 2, 0, 6, 10, 12, 10, 11, 1]}, "mean_frequency_cm-1": 229, "mean_frequency_by_element_cm-1": {"Au": 76, "Rh": 201, "S": 320}, "debye_temperature_of_the_mean_frequency_K": 440, "widest_gap_cm-1": 39, "branch_groups": [{"branches": 12, "range_cm-1": [0, 245], "kinetic_energy_percent": {"Au": 49, "Rh": 40, "S": 11}}, {"branches": 12, "range_cm-1": [284, 409], "kinetic_energy_percent": {"S": 89, "Rh": 10}}], "zero_point_energy_meV_per_atom": 42.6, "vibrational_free_energy_meV_per_atom": {"50 K": 42, "100 K": 38, "200 K": 22, "298 K": -4, "600 K": -125, "1000 K": -343}, "vibrational_entropy_J_per_K_mol_atoms": {"50 K": 4.2, "100 K": 10.3, "200 K": 21.2, "298 K": 29.5, "600 K": 45.8, "1000 K": 58.3}, "isochoric_heat_capacity_J_per_K_mol_atoms": {"50 K": 6.2, "100 K": 12.0, "200 K": 19.3, "298 K": 22.0, "600 K": 24.2, "1000 K": 24.7}, "isochoric_specific_heat_at_298_K_J_per_g_K": 0.242, "mean_on_site_force_constant_N_per_m": {"Au": 104, "Rh": 284, "S": 204}, "rms_displacement_along_one_axis_at_298_K_Å": {"Au": 0.106, "Rh": 0.063, "S": 0.072}, "rms_displacement_along_one_axis_at_0_K_Å": {"Au": 0.038, "Rh": 0.032, "S": 0.044}, "rms_displacement_by_axis_at_298_K_Å": {"Au": {"a": 0.076, "b": 0.125, "c": 0.115}, "Rh": {"a": 0.063, "b": 0.062, "c": 0.065}, "S": {"a": 0.069, "b": 0.072, "c": 0.075}}}, "structure": {"cell": {"a": 14.077, "b": 3.55, "c": 6.176, "beta": 106.69}, "sites": [["Au", "4a", 0, 0, 0], ["Rh", "4c", 0.25, 0.25, 0], ["S", "8f", 0.1614, 0.237, 0.6109]], "relaxed_in": "r²SCAN", "starting_structure": "a calculated one from the Alexandria database"}, "ground_state": {"method": "r²SCAN", "program": "dft", "energy_above_hull_meV_per_atom": 70, "magnetic_order": "none"}, "notes_on_the_results": {"notes": ["The optical frequencies at Γ are without the shift of the longitudinal modes, which takes none above the highest.", "The zone's boundary is listed only where a wave doubles the cell. The softest mode there has 65% of its kinetic energy on Rh and 35% on S, and moves the atoms mostly along c.", "The remaining notes are on the crystal's structure and ground state.", "The crystal lies 70 meV per atom above another structure of this formula, one from OQMD in space group R-3m.", "In r²SCAN, a gap as narrow as this crystal's is often half the real one, or less."]}, "run_times": {"this_property": ["r²SCAN single point, 68 runs: from 13 s (8 atoms, 432 k-points) to 1.8 min (16 atoms, 216 k-points) on 16 vCPUs (Intel Xeon), summing to 41 min.", "r²SCAN DFPT permittivity and Born charges with their ground state (8 atoms, 288 k-points, further k-points of its own for the field's response): 93 s on 16 vCPUs (Intel Xeon).", "phonopy, phonon spectrum and thermal properties from given force constants (8 atoms): 3 s on 4 vCPUs (AMD EPYC).", "phonopy, phonon density of states from given force constants (8 atoms): 2 s on 4 vCPUs (AMD EPYC).", "phonopy, phonon dispersion from given force constants (8 atoms): 1 s on 4 vCPUs (AMD EPYC).", "Together these used 11 vCPU-hours."]}}